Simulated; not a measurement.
{"formula": "Ba2BiSbO6", "space_group": "C2/m", "property": "point defect", "of": {"defect": "La on Ba's site"}, "method": {"name": "HSE06 supercell at one k-point, with the atoms held where r²SCAN left them after a search in PBEsol, and corrected for its size", "program": "VASP 6.6.1, with our DFT code for the band gap and the permittivities, and pydefect 0.10.1 for the correction", "known_error": "Twenty donors' levels were 0.13 eV from measured ones on average, but the eight deeper than 0.1 eV were 0.3 off and the worst 1.2."}, "notes": ["Charges from +1 to −1 were calculated, in a supercell of 60 atoms whose images lie 10.5 Å apart. There, at one mean-value k-point, away from Γ, VASP relaxed eleven defect structures with PBEsol, and then, with r²SCAN, the best at each charge that the defect held. A relaxation stops, often at its first step in the second functional, once it is predicted to gain under 4 meV more in the first or 8 meV in the second, and that gain is counted. One that runs out of steps may have up to 50 meV left. The size correction (after Kumagai and Oba) uses a static permittivity of 28 to 32 by axis.", "Where La has a partly filled d or f shell, its levels are less sure, since its structures and spins come from semilocal functionals, and a hybrid too can misplace such a shell.", "This La has its usual valence at a charge of +1, so at −1 the last electrons may be trapped on the host's atoms beside it. Only the nearest neighbours are listed, so longer bonds may be left out.", "In such a compound of Bi, HSE06's gap may be too wide as well as too narrow, and the levels' depths err with it.", "The remaining notes are on the crystal's structure and ground state.", "With spin–orbit coupling a gap in r²SCAN is usually too narrow, so it needn't be nearer the real one than the gap without."], "structure": {"cell": {"a": 10.465, "b": 6.041, "c": 6.094, "beta": 125.32}, "sites": [["Ba", "4i", 0.2489, 0, 0.7459], ["Bi", "2a", 0, 0, 0], ["Sb", "2d", 0, 0.5, 0.5], ["O", "4i", 0.2692, 0, 0.2141], ["O", "8j", 0.0294, 0.2666, 0.2999]], "relaxed_in": "r²SCAN", "starting_structure": "a measured one from the Crystallography Open Database"}, "values": {"host_band_gap_eV": 2.81, "stable_charges": [1, -1], "transition_levels": [{"charges": "+1/-1", "above_valence_band_eV": 2.54, "below_conduction_band_eV": 0.27}]}, "ground_state": {"method": "r²SCAN", "program": "our DFT code", "energy_above_hull_meV_per_atom": 0, "magnetic_order": "none"}, "notes_on_the_results": {"notes": ["VASP then ran HSE06 on three of the defect's structures and on the perfect cell, with the atoms held. Those are the states that were stable in r²SCAN or might become so, with any other spin that lay lowest in PBEsol but that neither of the two could hold, and the hybrid hasn't tested any other charge. The valence-band top is the perfect cell's highest level, moved by r²SCAN's step from its k-point to the true top, and the gap of 2.8 eV is HSE06's by our DFT code. These values leave out spin–orbit coupling, which narrows the ground state's gap by 0.26 eV.", "As the Fermi level rises through the gap, the defect's charge goes from +1 to −1. (+1/−1) lies 2.54 eV above the valence-band top and 0.27 eV below the conduction-band bottom. It takes more than one electron at once (negative U), and there the charge 0 lies 0.27 eV higher by a hydrogen-like estimate.", "Counting from the valence-band top, the study from r²SCAN's energies, in the same gap, has (+1/−1) at 2.60 eV.", "At a charge of +1, it has 11 O at 2.52 to 3.32 Å, where Ba had 11 O at 2.74 to 3.25 Å. At a charge of −1, it has 10 O at 2.40 to 3.40 Å, where Ba had 11 O at 2.74 to 3.25 Å (of which 1 O is now 3.45 Å away).", "The remaining notes are on the crystal's structure and ground state.", "Without spin–orbit coupling, a wide gap in r²SCAN of an oxide of Bi is typically within about 10% of the measured edge of absorption."]}, "run_times": {"this_property": ["Our DFT code, r²SCAN single point (10 atoms, 4×4×4 k-mesh): 8 s on 4 vCPUs (AMD EPYC).", "Our DFT code, HSE06 single point with band energies (10 atoms, 4×4×4 k-mesh, bands at 3 k-points): 40 s on 16 vCPUs (AMD EPYC).", "Our DFT code, r²SCAN single point with band energies (10 atoms, 5×5×5 k-mesh, bands at 4 k-points): 10 s on 4 vCPUs (AMD EPYC).", "Our DFT code, r²SCAN DFPT Γ-point phonons, permittivity and Born charges with their ground state (10 atoms, 4×4×4 k-mesh, further k-points of its own for the field's response): 22 s on 16 vCPUs (AMD EPYC).", "pydefect, finite-size charge corrections, 13 runs: 2 to 4 s each on 4 vCPUs, summing to 30 s.", "Its runs, timed or not, include those on the perfect crystal, and the semilocal search for the defect's structures."]}}